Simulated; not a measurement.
{"formula": "BaRu2Si2", "space_group": "I4/mmm", "property": "electric field gradients and quadrupole couplings", "method": {"name": "r²SCAN", "program": "dft", "known_error": "In our tests on 74 crystals, 83 quadrupole couplings of various elements lay typically 10% from the measured ones, and within 25% four times in five, though small ones can be far off."}, "notes": ["The gradients are for atoms at rest. Vzz is the tensor's principal value of largest size. A coupling is the size of eQVzz/h, for the isotope's tabulated quadrupole moment Q (Stone, IAEA, INDC(NDS)-0833, 2021)."], "caution": "Some of these results are doubtful; see the notes after them.", "values": {"sites": {"Ba": {"Vzz_1e21_V_per_m2": -16.6, "asymmetry": 0.0, "Vzz_axis": "along c (towards a neighbouring Si)", "isotope": "137Ba", "quadrupole_coupling_size_MHz": 94.9, "highest_NQR_line_MHz": 47.4}, "Ru": {"Vzz_1e21_V_per_m2": 8.93, "asymmetry": 0.0, "isotope": "101Ru", "quadrupole_coupling_size_MHz": 99.3, "highest_NQR_line_MHz": 29.8}, "Si": {"Vzz_1e21_V_per_m2": 4.32, "asymmetry": 0.0}}}, "structure": {"cell": {"a": 4.281, "c": 11.293}, "sites": [["Ba", "2a", 0, 0, 0], ["Ru", "4d", 0, 0.5, 0.25], ["Si", "4e", 0, 0, 0.335]], "relaxed_in": "r²SCAN", "starting_structure": "a calculated one, made by putting other elements into a structure from the Materials Project or the Crystallography Open Database and relaxing it with the learned potential PET-OMat"}, "ground_state": {"method": "r²SCAN", "program": "dft", "energy_above_hull_meV_per_atom": 33, "magnetic_order": "none"}, "notes_on_the_results": {"notes": ["At Ru and Si, a coarser mesh of k-points may change the gradient by up to a quarter, or by 0.04 × 10²¹ V/m² where it is small.", "The remaining notes are on the crystal's structure and ground state.", "The crystal lies 33 meV per atom above another structure of this formula, one built by analogy with a form of BaRu₂Ge₂, in space group Fddd."]}, "run_times": {"this_property": ["r²SCAN single point with electric field gradients, 2 runs (5 atoms): 19 s (1,944 k-points) and 33 s (4,000 k-points) on 4 vCPUs (Intel Xeon)."]}}